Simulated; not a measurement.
{"formula": "PdPt12Cu3", "space_group": "P4/mmm", "property": "relaxed structure and formation energy", "method": {"name": "r²SCAN", "program": "our DFT code", "known_error": "On alloys and other crystals with few anions or none in our tests, it missed measured formation enthalpies by 0.05 eV per atom and volumes by 1.5% on average. Its competing phases and elements may have used any of our builds. Put on one zero, their energies agreed within 0.13 meV per atom in nine of ten, but about one magnetic run in fifty ended in another state."}, "notes": ["A learned potential took the relaxation's first steps, and DFT finished it. No distortion of lower symmetry was looked for, except any that an order of spins or orbitals brings, so the crystal may be unstable against one.", "The values with spin–orbit coupling rest on a further run, with no atom moved. All the others leave it out. In our tests on six compounds, our DFT code and VASP differed by 0.01 eV per atom on average in the coupling's effect on the formation energy.", "The hull is built from a list of measured and predicted phases of these elements, in the same method. Most of those were relaxed by a learned potential and then loosely by DFT, which in a few left the potential's cell as it was.", "In our tests the cohesive energies of 22 transition metals missed by 0.4 eV per atom on average, and a compound carries its elements' errors in proportion.", "The states at the Fermi level are averaged over about 0.1 eV.", "A label such as Pt1 counts that element's sites, in the structure's order.", "The formation energy is relative to fcc Pd (ferromagnetic in r²SCAN, unlike the real metal; the moments lower that metal by about 10 meV per Pd atom), fcc Pt and fcc Cu.", "Our list of phases has no other structure of this formula, so none was compared."], "values": {"formation_energy_eV_per_atom": -0.116, "energy_above_hull_meV_per_atom": 0, "cohesive_energy_eV_per_atom": 5.36, "band_gap_eV": 0.0, "states_at_fermi_level_per_eV_per_atom": 0.83, "unenhanced_sommerfeld_coefficient_mJ_per_K2_per_mol_of_atoms": 1.96, "density_g_per_cm3": 18.75, "volume_Å3_per_atom": 14.6, "magnetic_order": "none", "formation_energy_with_spin_orbit_eV_per_atom": -0.103, "band_gap_with_spin_orbit_eV": 0.0, "states_at_fermi_level_with_spin_orbit_per_eV_per_atom": 0.9, "dimensions_of_bonding": 3, "is_polar": false, "nearest_neighbours_Å": {"Pt–Cu": 2.72, "Pt–Pt": 2.72, "Pd–Pt": 2.74}, "neighbours": {"Pd": "12 Pt (4 at 2.74 and 8 at 2.80 Å) [cuboctahedron]", "Pt1": "4 Pd at 2.74 Å and 8 Pt at 2.80 Å [cuboctahedron]", "Pt2, Pt3 and Pt5": "8 Pt at 2.72 to 2.74 Å and 4 Cu at 2.73 to 2.74 Å [cuboctahedron]", "Pt4": "8 Pt (2 at 2.72, 4 at 2.74 and 2 at 2.80 Å), 2 Cu at 2.72 Å and 2 Pd at 2.80 Å [cuboctahedron]", "Cu1 and Cu2": "12 Pt at 2.72 to 2.74 Å [cuboctahedron]"}, "shortest_distances_of_other_pairs_Å": {"Cu–Cu": 3.84, "Pd–Pd": 3.88, "Pd–Cu": 3.93}, "lowest_mixture_of_other_formulas": [{"formula": "PdPt9Cu2", "space_group": "P4/mmm", "share_of_atoms": 0.75, "formation_energy_eV_per_atom": -0.105, "structure_is_from": "Alexandria"}, {"formula": "Pt3Cu", "space_group": "Cmmm", "share_of_atoms": 0.25, "formation_energy_eV_per_atom": -0.141, "structure_is_from": "Alexandria"}], "energy_above_that_mixture_meV_per_atom": -2}, "structure": {"cell": {"a": 3.878, "c": 15.535}, "sites": [["Pd", "1a", 0, 0, 0], ["Pt", "1c", 0.5, 0.5, 0], ["Pt", "1d", 0.5, 0.5, 0.5], ["Pt", "2h", 0.5, 0.5, 0.2528], ["Pt", "4i", 0, 0.5, 0.1298], ["Pt", "4i", 0, 0.5, 0.3761], ["Cu", "1b", 0, 0, 0.5], ["Cu", "2g", 0, 0, 0.2528]], "relaxed_in": "r²SCAN", "before_relaxation": {"source": "a calculated one from the Alexandria database", "space_group": "P4/mmm", "cell": {"a": 3.904, "c": 15.786}, "sites": [["Pd", "1a", 0, 0, 0], ["Pt", "1c", 0.5, 0.5, 0], ["Pt", "1d", 0.5, 0.5, 0.5], ["Pt", "2h", 0.5, 0.5, 0.2529], ["Pt", "4i", 0, 0.5, 0.1295], ["Pt", "4i", 0, 0.5, 0.3762], ["Cu", "1b", 0, 0, 0.5], ["Cu", "2g", 0, 0, 0.2529]]}}, "notes_on_the_results": {"notes": ["The relaxed crystal is itself among the listed phases, one from Alexandria.", "No lower state came from starting with parallel or opposed spins."]}, "run_times": {"relaxation_and_ground_state": ["The learned potential PET-MAD, first guess at the structure, which DFT may not use (16 atoms): 17 s on 4 vCPUs (AMD EPYC).", "Our DFT code, r²SCAN single point, 4 runs (16 atoms): from 17 s (36 k-points, spin-polarised) to 33 s (200 k-points, light settings) on 4 vCPUs (Intel Xeon), summing to 1.8 min.", "Our DFT code, r²SCAN single point, 18 runs: from 14 s (16 atoms, 243 k-points, spin-polarised, light settings) to 60 s (32 atoms, 98 k-points, spin-polarised, light settings) on 16 vCPUs (Intel Xeon), summing to 9.2 min.", "Our DFT code, r²SCAN relaxation, 2 runs (16 atoms, 4 steps): 27 s (196 k-points) and 37 s (864 k-points) on 16 vCPUs (Intel Xeon).", "Our DFT code, r²SCAN single point with band energies (16 atoms, 196 k-points, bands at 111 k-points): 25 s on 16 vCPUs (Intel Xeon).", "Our DFT code, r²SCAN single point with density of states (16 atoms, 98 k-points, 784-point k-mesh for the density of states): 16 s on 16 vCPUs (Intel Xeon).", "Our DFT code, r²SCAN+SOC single point with density of states (16 atoms, 98 k-points, 784-point k-mesh for the density of states): 72 s on 16 vCPUs (Intel Xeon).", "Together these used 3.4 vCPU-hours."]}}